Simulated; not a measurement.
{"property": "capture of carriers at a defect's level", "host": "bixbyite Y₂O₃", "formula": "Y2O3", "space_group": "Ia-3", "defect": "a vacancy of Y", "symbol": "v_Y", "level": "(-2/-3)", "lies_on": "site 1 of Y's 2 kinds (6 O at a mean 2.28 Å in the crystal)", "series": ["Capture at the levels of v_Y in bixbyite Y₂O₃", "Capture at the (-2/-3) level of v_Y in bixbyite Y₂O₃, alone and with a neighbouring defect", "Capture at the (-2/-3) level of defects on a site of Y in bixbyite Y₂O₃", "Capture at the (-2/-3) level of a vacancy on a cation's site, in several hosts"], "method": "Every value is calculated by DFT, and not measured, in our plane-wave PAW DFT code. Each is under its method's name: the screened hybrid HSE06; DD-r²SCAN, which is r²SCAN with a share of 1/ε∞ = 0.267 of unscreened exact exchange; the middle-range hybrid HISS; or plain r²SCAN, whose gap is too narrow. The cell has 160 sites, on r²SCAN's lattice, with one mean-value k-point and smooth cutoffs centred on 510 eV (HSE06 and HISS) and 540 eV (DD-r²SCAN and r²SCAN). Each charge's start came from a search of many sites, shapes and spins in r²SCAN and HSE06, on an earlier build. HSE06 relaxed those starts. To find two states that a downhill path joins, one charge's structure is then given the other charge and relaxed. Each method relaxed both states at those spins, and followed each along the line through the minima, with closed shells kept unpolarised. Lower electronic states were searched for at both minima's structures, and not at the other points. The points take a looser SCF tolerance than the default, which moved a test's energy by under 0.2 meV. Where the carrier leaves its orbital on the defect, the difference of the two curves is extended as a straight line. Levels have Kumagai and Oba's correction (Phys. Rev. B 89, 195205), and count from that method's own band edges. The ions beyond the cell are added, as a second vibration that a point charge displaces, to the relaxation energies, Huang–Rhys factors, light, barriers and cross-sections. Cross-sections follow Alkauskas, Yan and Van de Walle (Phys. Rev. B 90, 075202), on each method's anharmonic curves. All take HSE06's electron–phonon coupling with the bands within 26 meV of the edge, uncorrected for the cell's charge, and a point charge's Sommerfeld factor at HSE06's harmonic mean mass. That analysis is by our own code. There is no spin–orbit coupling, dispersion term, vibrational entropy or narrowing of the gap by vibrations.", "lab_check": {"result": "This kind missed most of the marks that were set before it was compared with measurements. Only its levels passed. The figures are HSE06's, mostly for Si, Ge and GaN, and no gate oxide or silicon nitride was checked.", "levels": "Passed in HSE06 and DD-r²SCAN, and missed in the other two. 55 of 57 were found, and missed by 0.13 eV on average (10% of the gap), and by up to 0.67. DD-r²SCAN's missed by 0.13, HISS's by 0.18 and r²SCAN's by 0.28. Differences within a host missed by 0.14 eV, which is 90% of their mean size, though those over 0.2 eV had the right sign in 93% of pairs. The only three in oxides (Ga₂O₃ and ZnO) were all about 0.4 eV too shallow (34 to 71% of their depth). HSE06's gaps of GaN and AlN are 8% too narrow, and the other hybrids' 5 to 16% too wide. Oxides' gaps may be further off.", "relaxation_energies": "Missed. 20 were too large by 0.17 eV on average (53% of the measured mean), as an offset and not a factor, and the other hybrids' were larger still. In GaN about 0.07 eV of that comes from how the measured ones are defined. Changes within a host were good to 28%, and those over 0.1 eV had the right sign in 96% of pairs. Ten phonon energies were 37% too low, largely as they leave out the ions beyond the cell.", "light": "Missed. All 16 energies were too low, by 0.45 eV on average (17%; DD-r²SCAN's missed by 12% and HISS's by 11%) and by up to 1.3 in ZnO, though changes over 0.2 eV within a host all had the right sign. Ten widths in GaN were within 11% on average, but their order was unreliable.", "cross_sections": "Missed badly. 30 of 44 got a value. The 16 that release under three times their relaxation energy were off by a median factor of 10, and by up to 10⁵. The other 14 were off by a median factor of about 6,000, and by up to 10¹⁰ or more, nearly all too low, as were all 7 at attractive centres.", "barriers": "Missed. The cross-sections' own had a value for only 11, which missed by 0.02 eV on average, or as much as their size. Of the 16 classical barriers on the curves, 8 were under 0.1 eV, and the rest were 0.12 to 2.3 eV. So a high barrier or a small cross-section here doesn't show that the real capture is slow."}, "known_error": "A random sample, of 69 levels of 25 defects, was repeated in HSE06 in a cell about twice as large, at one k-point. In gaps over 2 eV the levels moved by 0.3% of the gap on average, the relaxation energies by 1.5% of their mean and the barriers by 5% of theirs. In narrower gaps those were 1.3%, 7% and 27%, the last mostly in a few cases. Cross-sections typically moved under twofold, but at worst by over 10⁵ (in Ge). By the later, fuller set of those repeats, about one in nine distances between the minima, and one in seven Huang–Rhys factors, moved by 10% or more. Searching 26 crossings in all coordinates changed their barriers by about 20% of their mean, and lowered 5 by over 0.1 eV. In a small cell, VASP's HSE06 repeated 172 sums of the two relaxation energies to 0.3% of their mean in the wider gaps, and to 0.5% in the narrower. In one more it ended in another electronic state, and was 55% higher. A barrier that rests on an extended curve is rough. Searching 61 defects again, with three times the random moves, found a lower state at 7 of their 183 stable charges (4%).", "definitions": "Q is the mass-weighted distance along the straight line from the higher charge's minimum (x = 0) to the lower's (x = 1). A charge's relaxation energy is its energy at the other's structure above its own minimum. Its phonon energy is from the cell's curvature along Q about that minimum, and its Huang–Rhys factor counts the phonons in its relaxation. A barrier on the curves is the least classical energy at which the two states meet, with the carrier at its band's edge. Tunnelling or a crossing off the line can make a real activation energy far lower, and a repulsive centre's field adds to it. Marcus's is (released − λ)²/4λ, for the mean relaxation energy λ, where the two are within twofold. A capture is inverted if it releases more than the final charge's relaxation energy. Light's energies are vertical ones, between the level and that band's edge. They're given where they lie in the gap and both charges keep the carrier on the defect, and don't show that it glows. A width is at half height, for a Gaussian. It takes one vibration along the line for all those in the cell, and so is narrower than they would give wherever soft and stiff ones both take part. A cross-section is for direct capture by many phonons alone, into one final structure, and is the coefficient over √(3kT/m), with the density-of-states mass. It leaves out capture through excited or hydrogen-like states, other vibrations, Auger capture and light, so a real one can be far larger. The carrier is taken to be in its band, though many oxides trap holes by themselves. A host's atom between the sites, with an empty site beside it, has sometimes just swung aside by about 1 Å, with its bonds whole. A small v is a vacancy.", "notes_with_values_in_HSE06_unless_they_name_another_method": ["In this host HSE06 traps a hole with no defect, about 0.13 eV from its band's edge. So a defect binds one only by as much as its level is deeper than that.", "Some of these results are doubtful; see the notes after them."], "band_gap_eV": {"HSE06": 5.66, "DD-r²SCAN": 6.82, "HISS": 6.42, "r²SCAN": 4.67}, "level_above_valence_band_eV": {"HSE06": 1.58, "DD-r²SCAN": 2.39, "HISS": 2.22, "r²SCAN": 0.88}, "distance_between_the_minima_u½Å": {"HSE06": 2.67, "DD-r²SCAN": 2.74, "HISS": 2.77, "r²SCAN": 2.09}, "longest_move_of_an_atom_Å": {"HSE06": 0.16, "DD-r²SCAN": 0.16, "HISS": 0.17, "r²SCAN": 0.12}, "part_of_each_relaxation_energy_from_ions_beyond_the_cell_eV": 0.29, "states": [{"charge": -2, "net_spin_μB": 1, "structure_in_HSE06": "A 6-fold site of Y is empty.", "relaxation_energy_eV": {"HSE06": 0.96, "DD-r²SCAN": 1.32, "HISS": 1.41, "r²SCAN": 0.44}, "phonon_energy_meV": {"HSE06": 33, "DD-r²SCAN": 34, "HISS": 34, "r²SCAN": 27}, "Huang_Rhys_factor": {"HSE06": 25.0, "DD-r²SCAN": 34.0, "HISS": 36.0, "r²SCAN": 9.4}}, {"charge": -3, "net_spin_μB": 0, "structure_in_HSE06": "A 6-fold site of Y is empty.", "relaxation_energy_eV": {"HSE06": 1.34, "DD-r²SCAN": 1.43, "HISS": 1.47, "r²SCAN": 0.98}, "phonon_energy_meV": {"HSE06": 37, "DD-r²SCAN": 37, "HISS": 38, "r²SCAN": 38}, "Huang_Rhys_factor": {"HSE06": 32.0, "DD-r²SCAN": 34.0, "HISS": 35.0, "r²SCAN": 22.0}}], "electron_capture": {"reaction": "v_Y(-2) + e⁻ → v_Y(-3)", "centre": "repulsive", "energy_released_eV": {"HSE06": 4.08, "DD-r²SCAN": 4.43, "HISS": 4.2, "r²SCAN": 3.79}, "Marcus's_barrier_eV": {"HSE06": 1.85, "DD-r²SCAN": 1.69, "HISS": 1.32}, "emitted_light_eV": {"HSE06": 2.74, "DD-r²SCAN": 3.0, "HISS": 2.73, "r²SCAN": 2.81}, "its_width_at_0_K_eV": {"HSE06": 0.57, "DD-r²SCAN": 0.58, "HISS": 0.58, "r²SCAN": 0.55}, "absorbed_light_that_frees_the_carrier_eV": {"HSE06": 5.04, "DD-r²SCAN": 5.75, "HISS": 5.61, "r²SCAN": 4.22}, "doubts_on_the_cross_section": "In HSE06 the capture releases over three times its relaxation energy, where one vibration gives far too little, and other routes usually take over.", "direct_multiphonon_cross_section_at_300_K_cm²": {"HSE06": "under 1e-24", "DD-r²SCAN": "under 1e-24", "HISS": "under 1e-24", "r²SCAN": "under 1e-24"}, "in_HSE06": {"coupling_eV_per_u½Å": 0.0049, "coupling_taken_at": "v_Y(-2)", "Sommerfeld_factor_at_300_K": 0.00042}}, "hole_capture": {"reaction": "v_Y(-3) + h⁺ → v_Y(-2)", "centre": "attractive", "energy_released_eV": {"HSE06": 1.58, "DD-r²SCAN": 2.39, "HISS": 2.22, "r²SCAN": 0.88}, "barrier_rests_on_an_extended_curve_in": "HSE06, DD-r²SCAN and HISS", "barrier_on_the_curves_eV": {"HSE06": 0.06, "r²SCAN": "not found, as the level stops moving"}, "Marcus's_barrier_eV": {"HSE06": 0.04, "DD-r²SCAN": 0.19, "HISS": 0.11}, "emitted_light_eV": {"HSE06": 0.61, "DD-r²SCAN": 1.07, "HISS": 0.81, "r²SCAN": 0.45}, "its_width_at_0_K_eV": {"DD-r²SCAN": 0.51, "HISS": 0.55}, "absorbed_light_that_frees_the_carrier_eV": {"HSE06": 2.92, "DD-r²SCAN": 3.82, "HISS": 3.69, "r²SCAN": 1.87}, "doubts_on_the_cross_section": "A value over 1.5e-14 cm² passes what s-wave scattering allows at 300 K, so it only shows that the capture is very fast.", "direct_multiphonon_cross_section_at_300_K_cm²": {"HSE06": 4.8e-14, "DD-r²SCAN": 2.1e-16, "HISS": 6.6e-15}, "its_range_among_the_hybrids_in_decades": 2.4, "in_HSE06": {"coupling_eV_per_u½Å": 0.0099, "coupling_taken_at": "v_Y(-2)", "Sommerfeld_factor_at_300_K": 60.0, "coefficient_at_300_K_cm³_per_s": 3.3e-07, "cross_section_cm²": {"150 K": 6.7e-14, "450 K": 4.2e-14}, "its_activation_energy_near_300_K_eV": -0.01}}, "agreement_between_methods": {"the_level_lies": {"in the gap's lower half": "HSE06, DD-r²SCAN, HISS and r²SCAN"}, "the_lower_barrier_on_the_curves_is": {"the hole's": "HSE06, DD-r²SCAN and HISS"}, "the_electron's_capture_is": {"inverted": "HSE06, DD-r²SCAN, HISS and r²SCAN"}, "the_hole's_capture_is": {"inverted": "HSE06, DD-r²SCAN, HISS and r²SCAN"}, "range_of_λ_among_the_hybrids_as_percent_of_its_mean": 22}, "atoms_in_HSE06": {"orbital_that_takes_the_carrier": "By Löwdin's projections at x = 0.5 and one k-point, which can make like atoms differ, it has 69% on O1 (mostly p) and 5% on O8 (mostly p), and 2% on the half of the atoms that is furthest from the defect.", "bonds_and_near_distances_that_change_most_Å_from_-2_to_-3": ["Y3–O1 2.301 → 2.128", "O1–Y1 2.401 → 2.235", "O1–Y2 2.286 → 2.137", "O2–O1 3.987 → 4.126", "Y3–O11 2.257 → 2.387", "O1–O4 5.163 → 5.291", "O1–O3 3.188 → 3.311", "Y2–O9 2.244 → 2.363", "O10–Y1 2.213 → 2.310"], "shortest_distances_between_a_vacancy's_neighbours_Å": ["O–O 3.19 → 3.31 (2.93 in the perfect crystal)", "O–O 3.27 → 3.31 (2.93 in the perfect crystal)", "O–O 3.29 → 3.31 (2.93 in the perfect crystal)", "O–O 3.29 → 3.31 (2.93 in the perfect crystal)", "O–O 3.29 → 3.31 (2.93 in the perfect crystal)", "O–O 3.31 → 3.31 (2.93 in the perfect crystal)"], "columns": "atom | place at x = 0, in Å from the defect's middle | move to x = 1, in Å | moments at x = 0 and 1, in μB | Bader charges likewise", "nearest_atoms": ["O1 | 1.46 1.22 1.68 | 0.09 0.06 0.05 | 0.83 0.00 | -0.87 -1.45", "O2 | -1.26 -1.70 1.54 | -0.02 -0.03 0.01 | 0.00 0.00 | -1.45 -1.45", "O4 | -1.53 -1.27 -1.72 | -0.01 -0.01 -0.01 | 0.00 0.00 | -1.45 -1.45", "O5 | 1.27 1.72 -1.55 | 0.01 0.01 0.01 | 0.01 0.00 | -1.44 -1.45", "O6 | 1.74 -1.53 -1.27 | -0.01 -0.01 -0.01 | 0.00 0.00 | -1.45 -1.45", "Y1 | 2.65 2.34 -0.08 | -0.04 -0.05 0.12 | 0.01 0.00 | 2.22 2.22", "Y2 | -0.14 2.72 2.33 | 0.10 -0.11 -0.04 | 0.01 0.00 | 2.23 2.22", "Y3 | 3.07 -0.06 2.70 | -0.08 0.09 -0.05 | 0.01 0.00 | 2.22 2.22", "O7 | 1.47 3.91 1.05 | 0.01 0.08 -0.05 | 0.04 0.00 | -1.48 -1.49", "O8 | 4.22 1.47 1.40 | 0.14 -0.01 -0.01 | 0.04 0.00 | -1.48 -1.49", "O9 | -1.39 4.37 1.47 | 0.00 -0.01 -0.01 | 0.00 0.00 | -1.49 -1.49", "O10 | 3.83 3.93 -1.05 | 0.01 -0.01 0.02 | 0.00 0.00 | -1.49 -1.49"]}, "curves_in_HSE06": {"columns": "x | Q in u½Å | the cell's energy in eV above its own minimum, of v_Y(-2) | of v_Y(-3). Brackets mark a point that the curve leaves out, as one charge's electrons are changing their state there or before it, and a dash one that wasn't obtained.", "points": ["-1.71 | -4.58 | 2.599 | 6.769", "-1.25 | -3.34 | 1.397 | 4.813", "-0.82 | -2.18 | 0.597 | 3.232", "-0.40 | -1.05 | 0.141 | 1.977", "0.00 | 0.00 | 0.000 | 1.052", "0.25 | 0.67 | 0.056 | 0.606", "0.50 | 1.33 | 0.220 | 0.276", "0.75 | 2.00 | 0.471 | 0.071", "1.00 | 2.67 | (0.671) | 0.000", "1.35 | 3.61 | (0.873) | 0.151", "1.70 | 4.54 | (1.348) | 0.614", "2.04 | 5.46 | – | 1.415", "2.39 | 6.39 | – | 2.618"]}, "host_crystal": {"primitive_cell_Å": ["5.3045 5.3045 5.3045", "5.3045 -5.3045 -5.3045", "-5.3045 5.3045 -5.3045"], "supercell_matrix": [[-1, 1, 0], [0, -1, 1], [1, 2, 1]], "nearest_image_Å": 15, "means_over_directions_in_r²SCAN": {"optical_permittivity": 3.75, "static_permittivity": 12.8, "mean_longitudinal_optical_phonon_meV": 74}, "masses_of_one_band_and_valley_in_HSE06": {"electron": {"density_of_states": 0.52, "harmonic_mean": 0.52}, "hole": {"density_of_states": 2.9, "harmonic_mean": 2.5}}}, "notes_on_the_results": {"notes_with_values_in_HSE06_unless_they_name_another_method": ["v_Y(-2) is never the lowest charge (a negative U), by at least 0.21 eV: 0 and -3 are equal at 1.79 eV from the valence band's edge, though their lowest states and its own aren't all on one kind of site.", "In HSE06 the carrier changes its orbital on the defect between the minima. The curves keep to one orbital, so barriers beyond that change are less sure.", "In r²SCAN the level stops moving along the line before it reaches the valence band. An excited state, which an extended curve may follow, or other motions could still take it there, so this doesn't show that holes are captured slowly."]}, "run_times": ["HSE06 relaxation and search for lower electronic states in our DFT code, 3 runs (159 atoms): 26 to 75 s each on one H100.", "HSE06 in our DFT code: both charges' relaxations, the points of both curves, and the searches for lower electronic states (159 atoms): 241 s on one H100.", "HSE06 relaxation of the perfect supercell, and band edges in the primitive cell, in our DFT code (160 atoms): 20 s on one H200.", "HSE06 electron–phonon couplings with the band edges in our DFT code (159 atoms): 311 s on one H100.", "DD-r²SCAN in our DFT code: both charges' relaxations, the points of both curves, and the searches for lower electronic states (159 atoms): 494 s on one H100.", "DD-r²SCAN relaxation of the perfect supercell, and band edges in the primitive cell, in our DFT code (160 atoms): 20 s on one H200.", "HISS in our DFT code: both charges' relaxations, the points of both curves, and the searches for lower electronic states (159 atoms): 280 s on one H100.", "HISS relaxation of the perfect supercell, and band edges in the primitive cell, in our DFT code (160 atoms): 37 s on one H200.", "r²SCAN in our DFT code: both charges' relaxations, the points of both curves, and the searches for lower electronic states (159 atoms): 1,154 s on 32 vCPUs (AMD EPYC 9755).", "r²SCAN relaxation of the perfect supercell, and band edges in the primitive cell, in our DFT code (160 atoms): 18 s on 32 vCPUs (AMD EPYC)."]}